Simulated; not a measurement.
{"formula": "KBiTiO4", "space_group": "P2_1/c", "property": "electric field gradients and quadrupole couplings", "method": {"name": "r²SCAN", "program": "dft", "known_error": "In our tests on 74 crystals, 83 quadrupole couplings of various elements lay typically 10% from the measured ones, and within 25% four times in five, though small ones can be far off."}, "notes": ["The gradients are for atoms at rest. Vzz is the tensor's principal value of largest size. A coupling is the size of eQVzz/h, for the isotope's tabulated quadrupole moment Q (Stone, IAEA, INDC(NDS)-0833, 2021, and for Bi arXiv:2503.19488). A site's number counts its element's sites in the structure's order. The gradients are calculated with harder PAW data than usual, which can change the gradients at elements other than Bi by about a tenth.", "Spin–orbit coupling is left out, which can move the gradients at and beside Bi. In our tests it moved some heavy elements' by next to nothing, and Bi's in Bi₂Se₃ by over half."], "caution": "Some of these results are doubtful; see the notes after them.", "values": {"sites": {"K": {"Vzz_1e21_V_per_m2": 0.95, "asymmetry": 0.3, "isotope": "39K", "quadrupole_coupling_size_MHz": 1.38, "highest_NQR_line_MHz": 0.702}, "Bi": {"Vzz_1e21_V_per_m2": -33.0, "asymmetry": 0.31, "Vzz_axis": "at 35° to its shortest bond (to O)", "isotope": "209Bi", "quadrupole_coupling_size_MHz": 337, "highest_NQR_line_MHz": 55.7}, "Ti": {"Vzz_1e21_V_per_m2": 2.43, "asymmetry": 0.55, "isotope": "49Ti", "quadrupole_coupling_size_MHz": 14.5, "highest_NQR_line_MHz": 3.02}, "O1": {"Vzz_1e21_V_per_m2": -0.55, "asymmetry": 0.48, "isotope": "17O", "quadrupole_coupling_size_MHz": 0.343, "highest_NQR_line_MHz": 0.099}, "O2": {"Vzz_1e21_V_per_m2": -3.37, "asymmetry": 0.31, "isotope": "17O", "quadrupole_coupling_size_MHz": 2.09, "highest_NQR_line_MHz": 0.614}, "O3": {"Vzz_1e21_V_per_m2": -1.97, "asymmetry": 0.7, "isotope": "17O", "quadrupole_coupling_size_MHz": 1.22, "highest_NQR_line_MHz": 0.34}, "O4": {"Vzz_1e21_V_per_m2": 4.02, "asymmetry": 0.94, "isotope": "17O", "quadrupole_coupling_size_MHz": 2.49, "highest_NQR_line_MHz": 0.665}}}, "structure": {"cell": {"a": 13.533, "b": 5.476, "c": 5.477, "beta": 90.41}, "sites": [["K", "4e", 0.0939, 0.0096, 0.2521], ["Bi", "4e", 0.3931, 0.0334, 0.2082], ["Ti", "4e", 0.2379, 0.5104, 0.2545], ["O", "4e", 0.1101, 0.5127, 0.2527], ["O", "4e", 0.2645, 0.2379, 0.0328], ["O", "4e", 0.271, 0.7493, 0.0116], ["O", "4e", 0.4311, 0.078, 0.8183]], "relaxed_in": "r²SCAN", "starting_structure": "a guess, made by putting other elements into another crystal's structure, and relaxing or resizing it with learned potentials"}, "ground_state": {"method": "r²SCAN", "program": "dft", "energy_above_hull_meV_per_atom": 1, "magnetic_order": "none"}, "notes_on_the_results": {"notes": ["By Löwdin's projections, Bi's p orbital along the axis of Vzz holds 0.62 electrons, and the two across it 0.53 each on average. These counts move charge from anions to cations, so they compare only between sites with like neighbours, and to about 0.03 electron. In our tests an imbalance of under 0.2 electron followed the gradient poorly.", "Where the asymmetry is near 1, Vzz's sign and axis say little.", "The remaining notes are on the crystal's structure and ground state.", "Without spin–orbit coupling, a wide gap in r²SCAN of an oxide of Bi is typically within about 10% of the measured edge of absorption."]}, "run_times": {"this_property": ["r²SCAN single point with electric field gradients (28 atoms, 100 k-points, 800 eV cutoff): 41 s on 16 vCPUs (Intel Xeon).", "r²SCAN single point (28 atoms, 100 k-points): 22 s on 16 vCPUs (Intel Xeon).", "Together these used 17 vCPU-minutes."]}}